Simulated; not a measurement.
{"material": "amorphous Hf₀.₈Sc₀.₂O₁.₉ on 4H-SiC", "family": "amorphous insulators on GaN and silicon carbide", "design": {"channel": "4H-SiC", "host": "Hf", "guest": "Sc", "share": 0.2, "nitrogen": 0}, "what": "one periodic stack of amorphous Hf₀.₈Sc₀.₂O₁.₉ and 4H-SiC(0001), with two interfaces", "formula": "Hf24Sc6C120H24O69Si120", "method": "Quenched from the melt with the learned potential PET-MAD, and partly relaxed in r²SCAN with the channel's inner planes held. The barriers use this stack's line-up, HSE06 edges for the channel, and dielectric-dependent PBE0 edges for the vibrating glass. The channel is two mirrored halves, whose backs are capped with hydrogen and face each other across a gap.", "check_against_measurements": {"summary": "Barriers for holes were compared with 18 photoemission values from three groups, mostly of simple oxides on GaN. A change of insulator within one group's values was 0.63 eV off, against 1.03 eV for predicting no change, but among the metal oxides alone it was hardly better than predicting no change. Barriers for electrons failed the same check (1.6 eV off, no better than no change), and oxynitrides, the interface's own dipole and the other properties are unchecked.", "properties": {"barrier for holes": {"bar": "missed, with an error in a change of 0.63 eV, where 0.5 was allowed and predicting no change gives 1.03", "least_change_taken_as_resolved": "0.65 eV"}}, "failed": {"barrier for electrons": "an error in a change of 1.63 eV, against a bar of 0.50 and 1.60 for predicting no change"}}, "known_limit": "Against 12 measured cases on GaN and SiC, ten of this method's conduction edges were within about 0.8 eV, as often high as low. MgO's was about 3 eV too low, and that of an oxide of Al and Ti 1.5 eV too high. So a change in the barrier for electrons between insulators was no better than predicting none.", "caveats": ["By our own rule, a cell is partly crystallised if its cations' strongest Bragg peak is over half a perfect crystal's. Glassy ones have 0.15 to 0.4 of it, and some lie between.", "The hybrid's gaps of these glasses can miss those of real films by about 2 eV either way. Silica's is 9.9 eV against a measured 8.9 (Afanas'ev and Stesmans, 2000), and MgO's barriers on GaN are 2.3 eV for holes and 0.1 for electrons, against a measured 1.2 and 2.8 (Supardan and colleagues, 2019)."], "against_photoemission": "This very pair wasn't compared. In the check's HfO₂ on 4H-SiC, the insulator's conduction edge over the channel's valence edge is 0.23 eV above one group's measured value, and the barrier for holes is 0.57 eV above one group's measured value. This design may miss by another amount.", "quench_ps": 13.8, "partly_crystallised": false, "strongest_bragg_peak_of_the_cations": 0.394, "barriers_ev": {"electrons": 0.623, "holes": 2.475}, "r2scan_gap_at_one_k_point_ev": 2.796, "largest_force_left_ev_angstrom": 0.055, "structure_from_learned_potential": {"lattice_angstrom": [[9.228, 5.328, 0.0], [-9.228, 5.328, 0.0], [0.0, 0.0, 43.086]], "sites_fractional": [["Si", 0.0025, 0.5012, 0.6372], ["Si", 0.1669, 0.8328, 0.6374], ["Si", 0.0011, 0.9981, 0.6363], ["Si", 0.1674, 0.335, 0.6343], ["Si", 0.3335, 0.665, 0.6364], ["Si", 0.3382, 0.1721, 0.636], ["Si", 0.5002, 0.5017, 0.6343], ["Si", 0.6663, 0.8315, 0.6355], ["Si", 0.5004, 0.0005, 0.6368], ["Si", 0.6689, 0.3339, 0.6368], ["Si", 0.8348, 0.6688, 0.6368], ["Si", 0.8302, 0.1659, 0.6386], ["C", 0.1685, 0.6672, 0.6222], ["C", 0.334, 0.0019, 0.6229], ["C", 0.1679, 0.1669, 0.6219], ["C", 0.3335, 0.5004, 0.6206], ["C", 0.499, 0.833, 0.6219], ["C", 0.5035, 0.3358, 0.6213], ["C", 0.6676, 0.6665, 0.6209], ["C", 0.8345, 0.0011, 0.623], ["C", 0.6669, 0.167, 0.6221], ["C", 0.8352, 0.5006, 0.6228], ["C", 0.0016, 0.834, 0.6214], ["C", 0.9978, 0.3316, 0.6223], ["Si", 0.1669, 0.6668, 0.5781], ["Si", 0.3333, 0.0002, 0.5782], ["Si", 0.1667, 0.1663, 0.5777], ["Si", 0.3333, 0.5004, 0.5771], ["Si", 0.4994, 0.8332, 0.5779], ["Si", 0.5008, 0.3336, 0.5775], ["Si", 0.667, 0.6667, 0.5774], ["Si", 0.8336, 0.0005, 0.5782], ["Si", 0.667, 0.1669, 0.5781], ["Si", 0.8337, 0.5001, 0.5783], ["Si", 0.0002, 0.8334, 0.5778], ["Si", 0.9988, 0.3327, 0.578], ["C", 0.1667, 0.5, 0.5631], ["C", 0.3333, 0.8333, 0.5631], ["C", 0.1667, 1.0, 0.5631], ["C", 0.3333, 0.3333, 0.5631], ["C", 0.5, 0.6667, 0.5631], ["C", 0.5, 0.1667, 0.5631], ["C", 0.6667, 0.5, 0.5631], ["C", 0.8333, 0.8333, 0.5631], ["C", 0.6667, 1.0, 0.5631], ["C", 0.8333, 0.3333, 0.5631], ["C", 0.0, 0.6667, 0.5631], ["C", 0.0, 0.1667, 0.5631], ["Si", 0.1667, 0.5, 0.5192], ["Si", 0.3333, 0.8333, 0.5192], ["Si", 0.1667, 1.0, 0.5192], ["Si", 0.3333, 0.3333, 0.5192], ["Si", 0.5, 0.6667, 0.5192], ["Si", 0.5, 0.1667, 0.5192], ["Si", 0.6667, 0.5, 0.5192], ["Si", 0.8333, 0.8333, 0.5192], ["Si", 0.6667, 1.0, 0.5192], ["Si", 0.8333, 0.3333, 0.5192], ["Si", 0.0, 0.6667, 0.5192], ["Si", 0.0, 0.1667, 0.5192], ["C", 0.1667, 0.6667, 0.5045], ["C", 0.3333, 0.0, 0.5045], ["C", 0.1667, 0.1667, 0.5045], ["C", 0.3333, 0.5, 0.5045], ["C", 0.5, 0.8333, 0.5045], ["C", 0.5, 0.3333, 0.5045], ["C", 0.6667, 0.6667, 0.5045], ["C", 0.8333, 0.0, 0.5045], ["C", 0.6667, 0.1667, 0.5045], ["C", 0.8333, 0.5, 0.5045], ["C", 0.0, 0.8333, 0.5045], ["C", 0.0, 0.3333, 0.5045], ["Si", 0.1667, 0.6667, 0.4607], ["Si", 0.3333, 0.0, 0.4607], ["Si", 0.1667, 0.1667, 0.4607], ["Si", 0.3333, 0.5, 0.4607], ["Si", 0.5, 0.8333, 0.4607], ["Si", 0.5, 0.3333, 0.4607], ["Si", 0.6667, 0.6667, 0.4607], ["Si", 0.8333, 0.0, 0.4607], ["Si", 0.6667, 0.1667, 0.4607], ["Si", 0.8333, 0.5, 0.4607], ["Si", 0.0, 0.8333, 0.4607], ["Si", 0.0, 0.3333, 0.4607], ["C", 1.0, 0.5, 0.4462], ["C", 0.1667, 0.8333, 0.4462], ["C", 0.0, 0.0, 0.4462], ["C", 0.1667, 0.3333, 0.4462], ["C", 0.3333, 0.6667, 0.4462], ["C", 0.3333, 0.1667, 0.4462], ["C", 0.5, 0.5, 0.4462], ["C", 0.6667, 0.8333, 0.4462], ["C", 0.5, 1.0, 0.4462], ["C", 0.6667, 0.3333, 0.4462], ["C", 0.8333, 0.6667, 0.4462], ["C", 0.8333, 0.1667, 0.4462], ["Si", 1.0, 0.5, 0.4023], ["Si", 0.1667, 0.8333, 0.4023], ["Si", 0.0, 0.0, 0.4023], ["Si", 0.1667, 0.3333, 0.4023], ["Si", 0.3333, 0.6667, 0.4023], ["Si", 0.3333, 0.1667, 0.4023], ["Si", 0.5, 0.5, 0.4023], ["Si", 0.6667, 0.8333, 0.4023], ["Si", 0.5, 1.0, 0.4023], ["Si", 0.6667, 0.3333, 0.4023], ["Si", 0.8333, 0.6667, 0.4023], ["Si", 0.8333, 0.1667, 0.4023], ["C", 0.1667, 0.6667, 0.3876], ["C", 0.3333, 0.0, 0.3876], ["C", 0.1667, 0.1667, 0.3876], ["C", 0.3333, 0.5, 0.3876], ["C", 0.5, 0.8333, 0.3876], ["C", 0.5, 0.3333, 0.3876], ["C", 0.6667, 0.6667, 0.3876], ["C", 0.8333, 0.0, 0.3876], ["C", 0.6667, 0.1667, 0.3876], ["C", 0.8333, 0.5, 0.3876], ["C", 0.0, 0.8333, 0.3876], ["C", 0.0, 0.3333, 0.3876], ["H", 0.1667, 0.6667, 0.3628], ["H", 0.3333, 0.0, 0.3628], ["H", 0.1667, 0.1667, 0.3628], ["H", 0.3333, 0.5, 0.3628], ["H", 0.5, 0.8333, 0.3628], ["H", 0.5, 0.3333, 0.3628], ["H", 0.6667, 0.6667, 0.3628], ["H", 0.8333, 0.0, 0.3628], ["H", 0.6667, 0.1667, 0.3628], ["H", 0.8333, 0.5, 0.3628], ["H", 0.0, 0.8333, 0.3628], ["H", 0.0, 0.3333, 0.3628], ["Si", 0.997, 0.5038, 0.9988], ["Si", 0.1673, 0.837, 0.0003], ["Si", 0.9999, 0.9998, 0.9989], ["Si", 0.1678, 0.3342, 0.9998], ["Si", 0.33, 0.6691, 0.0002], ["Si", 0.3351, 0.1701, 0.0015], ["Si", 0.4999, 0.5056, 0.9997], ["Si", 0.6696, 0.834, 0.9992], ["Si", 0.499, 0.0032, 0.9999], ["Si", 0.6662, 0.3337, 0.0011], ["Si", 0.8308, 0.6652, 0.0002], ["Si", 0.8326, 0.168, 0.9995], ["C", 0.1641, 0.668, 0.0147], ["C", 0.333, 0.0021, 0.0153], ["C", 0.1652, 0.1667, 0.0143], ["C", 0.3317, 0.5023, 0.0147], ["C", 0.5007, 0.835, 0.0131], ["C", 0.5012, 0.338, 0.0148], ["C", 0.667, 0.6681, 0.0149], ["C", 0.8348, 0.0023, 0.014], ["C", 0.6669, 0.1677, 0.0149], ["C", 0.832, 0.5003, 0.0148], ["C", 0.9982, 0.8336, 0.0141], ["C", 0.0004, 0.3367, 0.013], ["Si", 0.166, 0.6666, 0.0584], ["Si", 0.3332, 0.0001, 0.0587], ["Si", 0.1659, 0.1663, 0.0583], ["Si", 0.333, 0.5004, 0.0584], ["Si", 0.5002, 0.8335, 0.0578], ["Si", 0.5005, 0.3345, 0.0585], ["Si", 0.6667, 0.6668, 0.0584], ["Si", 0.8337, 0.0003, 0.058], ["Si", 0.6667, 0.1667, 0.0585], ["Si", 0.8333, 0.5002, 0.0585], ["Si", 0.9995, 0.8335, 0.0582], ["Si", 0.0002, 0.3342, 0.0578], ["C", 0.1667, 0.5, 0.0729], ["C", 0.3333, 0.8333, 0.0729], ["C", 0.1667, 1.0, 0.0729], ["C", 0.3333, 0.3333, 0.0729], ["C", 0.5, 0.6667, 0.0729], ["C", 0.5, 0.1667, 0.0729], ["C", 0.6667, 0.5, 0.0729], ["C", 0.8333, 0.8333, 0.0729], ["C", 0.6667, 1.0, 0.0729], ["C", 0.8333, 0.3333, 0.0729], ["C", 0.0, 0.6667, 0.0729], ["C", 0.0, 0.1667, 0.0729], ["Si", 0.1667, 0.5, 0.1169], ["Si", 0.3333, 0.8333, 0.1169], ["Si", 0.1667, 1.0, 0.1169], ["Si", 0.3333, 0.3333, 0.1169], ["Si", 0.5, 0.6667, 0.1169], ["Si", 0.5, 0.1667, 0.1169], ["Si", 0.6667, 0.5, 0.1169], ["Si", 0.8333, 0.8333, 0.1169], ["Si", 0.6667, 1.0, 0.1169], ["Si", 0.8333, 0.3333, 0.1169], ["Si", 0.0, 0.6667, 0.1169], ["Si", 0.0, 0.1667, 0.1169], ["C", 0.1667, 0.6667, 0.1315], ["C", 0.3333, 0.0, 0.1315], ["C", 0.1667, 0.1667, 0.1315], ["C", 0.3333, 0.5, 0.1315], ["C", 0.5, 0.8333, 0.1315], ["C", 0.5, 0.3333, 0.1315], ["C", 0.6667, 0.6667, 0.1315], ["C", 0.8333, 0.0, 0.1315], ["C", 0.6667, 0.1667, 0.1315], ["C", 0.8333, 0.5, 0.1315], ["C", 0.0, 0.8333, 0.1315], ["C", 0.0, 0.3333, 0.1315], ["Si", 0.1667, 0.6667, 0.1753], ["Si", 0.3333, 0.0, 0.1753], ["Si", 0.1667, 0.1667, 0.1753], ["Si", 0.3333, 0.5, 0.1753], ["Si", 0.5, 0.8333, 0.1753], ["Si", 0.5, 0.3333, 0.1753], ["Si", 0.6667, 0.6667, 0.1753], ["Si", 0.8333, 0.0, 0.1753], ["Si", 0.6667, 0.1667, 0.1753], ["Si", 0.8333, 0.5, 0.1753], ["Si", 0.0, 0.8333, 0.1753], ["Si", 0.0, 0.3333, 0.1753], ["C", 1.0, 0.5, 0.1898], ["C", 0.1667, 0.8333, 0.1898], ["C", 0.0, 0.0, 0.1898], ["C", 0.1667, 0.3333, 0.1898], ["C", 0.3333, 0.6667, 0.1898], ["C", 0.3333, 0.1667, 0.1898], ["C", 0.5, 0.5, 0.1898], ["C", 0.6667, 0.8333, 0.1898], ["C", 0.5, 1.0, 0.1898], ["C", 0.6667, 0.3333, 0.1898], ["C", 0.8333, 0.6667, 0.1898], ["C", 0.8333, 0.1667, 0.1898], ["Si", 1.0, 0.5, 0.2338], ["Si", 0.1667, 0.8333, 0.2338], ["Si", 0.0, 0.0, 0.2338], ["Si", 0.1667, 0.3333, 0.2338], ["Si", 0.3333, 0.6667, 0.2338], ["Si", 0.3333, 0.1667, 0.2338], ["Si", 0.5, 0.5, 0.2338], ["Si", 0.6667, 0.8333, 0.2338], ["Si", 0.5, 1.0, 0.2338], ["Si", 0.6667, 0.3333, 0.2338], ["Si", 0.8333, 0.6667, 0.2338], ["Si", 0.8333, 0.1667, 0.2338], ["C", 0.1667, 0.6667, 0.2484], ["C", 0.3333, 0.0, 0.2484], ["C", 0.1667, 0.1667, 0.2484], ["C", 0.3333, 0.5, 0.2484], ["C", 0.5, 0.8333, 0.2484], ["C", 0.5, 0.3333, 0.2484], ["C", 0.6667, 0.6667, 0.2484], ["C", 0.8333, 0.0, 0.2484], ["C", 0.6667, 0.1667, 0.2484], ["C", 0.8333, 0.5, 0.2484], ["C", 0.0, 0.8333, 0.2484], ["C", 0.0, 0.3333, 0.2484], ["H", 0.1667, 0.6667, 0.2732], ["H", 0.3333, 0.0, 0.2732], ["H", 0.1667, 0.1667, 0.2732], ["H", 0.3333, 0.5, 0.2732], ["H", 0.5, 0.8333, 0.2732], ["H", 0.5, 0.3333, 0.2732], ["H", 0.6667, 0.6667, 0.2732], ["H", 0.8333, 0.0, 0.2732], ["H", 0.6667, 0.1667, 0.2732], ["H", 0.8333, 0.5, 0.2732], ["H", 0.0, 0.8333, 0.2732], ["H", 0.0, 0.3333, 0.2732], ["Hf", 0.3298, 0.5054, 0.9344], ["O", 0.4011, 0.009, 0.8458], ["O", 0.9352, 0.3804, 0.8001], ["Sc", 0.6038, 0.0768, 0.8591], ["Sc", 0.6612, 0.9222, 0.769], ["O", 0.974, 0.6505, 0.9076], ["Hf", 0.831, 0.8268, 0.9322], ["O", 0.5292, 0.1819, 0.7304], ["O", 0.6662, 0.332, 0.9626], ["Hf", 0.2302, 0.2889, 0.8219], ["O", 0.3084, 0.0856, 0.91], ["O", 0.326, 0.5939, 0.7322], ["O", 0.659, 0.3302, 0.6754], ["O", 0.838, 0.8825, 0.7731], ["O", 0.1711, 0.8353, 0.9626], ["O", 0.2263, 0.4204, 0.7876], ["O", 0.4295, 0.6092, 0.8904], ["Hf", 0.9141, 0.6955, 0.863], ["O", 0.1615, 0.0149, 0.7285], ["Hf", 0.6495, 0.0946, 0.708], ["O", 0.6074, 0.095, 0.904], ["O", 0.5839, 0.8884, 0.7257], ["O", 0.0131, 0.4513, 0.7416], ["O", 0.4313, 0.3959, 0.8444], ["Hf", 0.0066, 0.9213, 0.8038], ["O", 0.911, 0.675, 0.7387], ["O", 0.0046, 0.8983, 0.8948], ["O", 0.016, 0.5671, 0.8547], ["O", 0.7083, 0.5348, 0.85], ["Hf", 0.986, 0.2707, 0.7671], ["Sc", 0.0038, 0.8095, 0.7011], ["O", 0.3527, 0.293, 0.73], ["O", 0.4913, 0.5208, 0.9623], ["O", 0.3452, 0.3529, 0.9102], ["O", 0.6861, 0.2684, 0.8379], ["O", 0.6542, 0.8167, 0.673], ["O", 0.2132, 0.9696, 0.7864], ["Hf", 0.1683, 0.1702, 0.7009], ["Hf", 0.4938, 0.1635, 0.9332], ["O", 0.7839, 0.1321, 0.7524], ["Hf", 0.9196, 0.3583, 0.8465], ["O", 0.4962, 0.0203, 0.9626], ["Hf", 0.5341, 0.4876, 0.8851], ["Hf", 0.5337, 0.3746, 0.7028], ["O", 0.3342, 0.6444, 0.6751], ["O", 0.8271, 0.1351, 0.859], ["O", 0.7343, 0.6426, 0.9042], ["Sc", 0.9755, 0.5755, 0.7724], ["O", 0.8408, 0.6804, 0.6741], ["Hf", 0.3432, 0.6273, 0.7794], ["Hf", 0.5137, 0.6859, 0.7036], ["O", 0.6843, 0.4629, 0.7809], ["Hf", 0.1421, 0.4725, 0.7049], ["O", 0.8119, 0.1616, 0.6771], ["Hf", 0.7429, 0.6628, 0.7643], ["Hf", 0.8281, 0.1627, 0.9167], ["Hf", 0.2975, 0.8625, 0.8102], ["O", 0.1594, 0.8265, 0.675], ["Hf", 0.3448, 0.1299, 0.7551], ["O", 0.3439, 0.1794, 0.9637], ["O", 0.1817, 0.3315, 0.9614], ["O", 0.0032, 0.9932, 0.96], ["O", 0.6909, 0.8321, 0.9619], ["O", 0.4953, 0.5033, 0.6731], ["O", 0.7802, 0.9469, 0.904], ["O", 0.3121, 0.6628, 0.9618], ["O", 0.0181, 0.4997, 0.675], ["O", 0.2571, 0.7847, 0.891], ["Hf", 0.9474, 0.0322, 0.8705], ["O", 0.8246, 0.6575, 0.9617], ["O", 0.5072, 0.0049, 0.6748], ["O", 0.0452, 0.1438, 0.7955], ["O", 0.8572, 0.3542, 0.9014], ["O", 0.9099, 0.7018, 0.7978], ["O", 0.1708, 0.3378, 0.6729], ["O", 0.132, 0.3861, 0.8493], ["O", 0.0274, 0.1807, 0.9065], ["Sc", 0.1852, 0.1653, 0.9316], ["O", 0.6098, 0.5756, 0.725], ["O", 0.5579, 0.6944, 0.7766], ["O", 0.3879, 0.2505, 0.7952], ["O", 0.8702, 0.8589, 0.8413], ["O", 0.0152, 0.0005, 0.6753], ["O", 0.9849, 0.5181, 0.9605], ["O", 0.5991, 0.3593, 0.9075], ["O", 0.3314, 0.6933, 0.8276], ["Hf", 0.2456, 0.6032, 0.869], ["O", 0.107, 0.8332, 0.8387], ["O", 0.1672, 0.5197, 0.9123], ["Sc", 0.2292, 0.962, 0.8741], ["Hf", 0.7992, 0.4848, 0.9283], ["O", 0.8312, 0.1699, 0.9616], ["O", 0.1901, 0.694, 0.7786], ["O", 0.3487, 0.2024, 0.6745], ["Hf", 0.5876, 0.37, 0.819], ["Hf", 0.1528, 0.6885, 0.932], ["O", 0.0857, 0.2686, 0.727], ["O", 0.4851, 0.919, 0.7886], ["O", 0.1455, 0.103, 0.8482]]}, "structure_after_r2scan": {"lattice_angstrom": [[9.228, 5.328, 0.0], [-9.228, 5.328, 0.0], [0.0, 0.0, 43.086]], "sites_fractional": [["Si", 0.0024, 0.5003, 0.6369], ["Si", 0.1663, 0.8315, 0.6372], ["Si", 0.0004, 0.9972, 0.636], ["Si", 0.1667, 0.3338, 0.6341], ["Si", 0.3333, 0.664, 0.6361], ["Si", 0.3374, 0.1713, 0.6357], ["Si", 0.4997, 0.5005, 0.6342], ["Si", 0.6656, 0.8303, 0.6354], ["Si", 0.4998, 0.9992, 0.6367], ["Si", 0.6683, 0.3333, 0.6365], ["Si", 0.8344, 0.668, 0.6365], ["Si", 0.8293, 0.1647, 0.6382], ["C", 0.1682, 0.6665, 0.6219], ["C", 0.3335, 0.001, 0.6228], ["C", 0.1672, 0.1661, 0.6216], ["C", 0.3332, 0.4994, 0.6204], ["C", 0.4988, 0.8323, 0.6218], ["C", 0.5028, 0.335, 0.6211], ["C", 0.6671, 0.6656, 0.6208], ["C", 0.8337, 0.9999, 0.6229], ["C", 0.6662, 0.1662, 0.622], ["C", 0.835, 0.5, 0.6226], ["C", 0.0011, 0.8332, 0.6212], ["C", 0.9973, 0.3307, 0.6222], ["Si", 0.167, 0.6667, 0.578], ["Si", 0.3332, 0.0001, 0.5782], ["Si", 0.1666, 0.1661, 0.5776], ["Si", 0.3333, 0.5002, 0.5771], ["Si", 0.4993, 0.833, 0.5779], ["Si", 0.5008, 0.3336, 0.5774], ["Si", 0.6669, 0.6664, 0.5774], ["Si", 0.8334, 0.0002, 0.5782], ["Si", 0.6668, 0.1667, 0.578], ["Si", 0.8337, 0.4999, 0.5782], ["Si", 0.0002, 0.8332, 0.5778], ["Si", 0.9986, 0.3325, 0.578], ["C", 0.1667, 0.5, 0.5631], ["C", 0.3333, 0.8333, 0.5631], ["C", 0.1667, 1.0, 0.5631], ["C", 0.3333, 0.3333, 0.5631], ["C", 0.5, 0.6667, 0.5631], ["C", 0.5, 0.1667, 0.5631], ["C", 0.6667, 0.5, 0.5631], ["C", 0.8333, 0.8333, 0.5631], ["C", 0.6667, 1.0, 0.5631], ["C", 0.8333, 0.3333, 0.5631], ["C", 0.0, 0.6667, 0.5631], ["C", 0.0, 0.1667, 0.5631], ["Si", 0.1667, 0.5, 0.5192], ["Si", 0.3333, 0.8333, 0.5192], ["Si", 0.1667, 1.0, 0.5192], ["Si", 0.3333, 0.3333, 0.5192], ["Si", 0.5, 0.6667, 0.5192], ["Si", 0.5, 0.1667, 0.5192], ["Si", 0.6667, 0.5, 0.5192], ["Si", 0.8333, 0.8333, 0.5192], ["Si", 0.6667, 1.0, 0.5192], ["Si", 0.8333, 0.3333, 0.5192], ["Si", 0.0, 0.6667, 0.5192], ["Si", 0.0, 0.1667, 0.5192], ["C", 0.1667, 0.6667, 0.5045], ["C", 0.3333, 0.0, 0.5045], ["C", 0.1667, 0.1667, 0.5045], ["C", 0.3333, 0.5, 0.5045], ["C", 0.5, 0.8333, 0.5045], ["C", 0.5, 0.3333, 0.5045], ["C", 0.6667, 0.6667, 0.5045], ["C", 0.8333, 0.0, 0.5045], ["C", 0.6667, 0.1667, 0.5045], ["C", 0.8333, 0.5, 0.5045], ["C", 0.0, 0.8333, 0.5045], ["C", 0.0, 0.3333, 0.5045], ["Si", 0.1667, 0.6667, 0.4607], ["Si", 0.3333, 0.0, 0.4607], ["Si", 0.1667, 0.1667, 0.4607], ["Si", 0.3333, 0.5, 0.4607], ["Si", 0.5, 0.8333, 0.4607], ["Si", 0.5, 0.3333, 0.4607], ["Si", 0.6667, 0.6667, 0.4607], ["Si", 0.8333, 0.0, 0.4607], ["Si", 0.6667, 0.1667, 0.4607], ["Si", 0.8333, 0.5, 0.4607], ["Si", 0.0, 0.8333, 0.4607], ["Si", 0.0, 0.3333, 0.4607], ["C", 1.0, 0.5, 0.4462], ["C", 0.1667, 0.8333, 0.4462], ["C", 0.0, 0.0, 0.4462], ["C", 0.1667, 0.3333, 0.4462], ["C", 0.3333, 0.6667, 0.4462], ["C", 0.3333, 0.1667, 0.4462], ["C", 0.5, 0.5, 0.4462], ["C", 0.6667, 0.8333, 0.4462], ["C", 0.5, 1.0, 0.4462], ["C", 0.6667, 0.3333, 0.4462], ["C", 0.8333, 0.6667, 0.4462], ["C", 0.8333, 0.1667, 0.4462], ["Si", 1.0, 0.5, 0.4023], ["Si", 0.1667, 0.8333, 0.4023], ["Si", 0.0, 0.0, 0.4023], ["Si", 0.1667, 0.3333, 0.4023], ["Si", 0.3333, 0.6667, 0.4023], ["Si", 0.3333, 0.1667, 0.4023], ["Si", 0.5, 0.5, 0.4023], ["Si", 0.6667, 0.8333, 0.4023], ["Si", 0.5, 1.0, 0.4023], ["Si", 0.6667, 0.3333, 0.4023], ["Si", 0.8333, 0.6667, 0.4023], ["Si", 0.8333, 0.1667, 0.4023], ["C", 0.1667, 0.6667, 0.3876], ["C", 0.3333, 0.0, 0.3876], ["C", 0.1667, 0.1667, 0.3876], ["C", 0.3333, 0.5, 0.3876], ["C", 0.5, 0.8333, 0.3876], ["C", 0.5, 0.3333, 0.3876], ["C", 0.6667, 0.6667, 0.3876], ["C", 0.8333, 0.0, 0.3876], ["C", 0.6667, 0.1667, 0.3876], ["C", 0.8333, 0.5, 0.3876], ["C", 0.0, 0.8333, 0.3876], ["C", 0.0, 0.3333, 0.3876], ["H", 0.1667, 0.6667, 0.3628], ["H", 0.3333, 0.0, 0.3628], ["H", 0.1667, 0.1667, 0.3628], ["H", 0.3333, 0.5, 0.3628], ["H", 0.5, 0.8333, 0.3628], ["H", 0.5, 0.3333, 0.3628], ["H", 0.6667, 0.6667, 0.3628], ["H", 0.8333, 0.0, 0.3628], ["H", 0.6667, 0.1667, 0.3628], ["H", 0.8333, 0.5, 0.3628], ["H", 0.0, 0.8333, 0.3628], ["H", 0.0, 0.3333, 0.3628], ["Si", 0.9963, 0.5013, 0.9991], ["Si", 0.1672, 0.835, 0.0001], ["Si", 0.9994, 0.9979, 0.999], ["Si", 0.1677, 0.3321, 0.9997], ["Si", 0.3299, 0.6671, 0.0002], ["Si", 0.3349, 0.1681, 0.0013], ["Si", 0.5, 0.5042, 0.9998], ["Si", 0.6694, 0.8326, 0.9992], ["Si", 0.4989, 0.0015, 0.9998], ["Si", 0.6656, 0.3317, 0.0011], ["Si", 0.8306, 0.6634, 0.0002], ["Si", 0.8322, 0.1661, 0.9996], ["C", 0.164, 0.6664, 0.0145], ["C", 0.3327, 0.0003, 0.0151], ["C", 0.1653, 0.165, 0.0141], ["C", 0.3316, 0.5006, 0.0146], ["C", 0.5004, 0.8333, 0.0129], ["C", 0.5008, 0.3362, 0.0146], ["C", 0.6669, 0.6667, 0.0149], ["C", 0.8345, 0.0008, 0.0139], ["C", 0.6667, 0.1661, 0.0148], ["C", 0.8314, 0.4985, 0.0148], ["C", 0.9983, 0.832, 0.0139], ["C", 0.0004, 0.3347, 0.0129], ["Si", 0.1659, 0.6663, 0.0583], ["Si", 0.3331, 0.9998, 0.0585], ["Si", 0.1659, 0.1659, 0.0583], ["Si", 0.3329, 0.5001, 0.0583], ["Si", 0.5002, 0.8333, 0.0578], ["Si", 0.5004, 0.3342, 0.0584], ["Si", 0.6667, 0.6665, 0.0584], ["Si", 0.8336, 0.0, 0.058], ["Si", 0.6666, 0.1663, 0.0584], ["Si", 0.833, 0.4998, 0.0585], ["Si", 0.9995, 0.8332, 0.0581], ["Si", 0.0002, 0.3339, 0.0578], ["C", 0.1667, 0.5, 0.0729], ["C", 0.3333, 0.8333, 0.0729], ["C", 0.1667, 1.0, 0.0729], ["C", 0.3333, 0.3333, 0.0729], ["C", 0.5, 0.6667, 0.0729], ["C", 0.5, 0.1667, 0.0729], ["C", 0.6667, 0.5, 0.0729], ["C", 0.8333, 0.8333, 0.0729], ["C", 0.6667, 1.0, 0.0729], ["C", 0.8333, 0.3333, 0.0729], ["C", 0.0, 0.6667, 0.0729], ["C", 0.0, 0.1667, 0.0729], ["Si", 0.1667, 0.5, 0.1169], ["Si", 0.3333, 0.8333, 0.1169], ["Si", 0.1667, 1.0, 0.1169], ["Si", 0.3333, 0.3333, 0.1169], ["Si", 0.5, 0.6667, 0.1169], ["Si", 0.5, 0.1667, 0.1169], ["Si", 0.6667, 0.5, 0.1169], ["Si", 0.8333, 0.8333, 0.1169], ["Si", 0.6667, 1.0, 0.1169], ["Si", 0.8333, 0.3333, 0.1169], ["Si", 0.0, 0.6667, 0.1169], ["Si", 0.0, 0.1667, 0.1169], ["C", 0.1667, 0.6667, 0.1315], ["C", 0.3333, 0.0, 0.1315], ["C", 0.1667, 0.1667, 0.1315], ["C", 0.3333, 0.5, 0.1315], ["C", 0.5, 0.8333, 0.1315], ["C", 0.5, 0.3333, 0.1315], ["C", 0.6667, 0.6667, 0.1315], ["C", 0.8333, 0.0, 0.1315], ["C", 0.6667, 0.1667, 0.1315], ["C", 0.8333, 0.5, 0.1315], ["C", 0.0, 0.8333, 0.1315], ["C", 0.0, 0.3333, 0.1315], ["Si", 0.1667, 0.6667, 0.1753], ["Si", 0.3333, 0.0, 0.1753], ["Si", 0.1667, 0.1667, 0.1753], ["Si", 0.3333, 0.5, 0.1753], ["Si", 0.5, 0.8333, 0.1753], ["Si", 0.5, 0.3333, 0.1753], ["Si", 0.6667, 0.6667, 0.1753], ["Si", 0.8333, 0.0, 0.1753], ["Si", 0.6667, 0.1667, 0.1753], ["Si", 0.8333, 0.5, 0.1753], ["Si", 0.0, 0.8333, 0.1753], ["Si", 0.0, 0.3333, 0.1753], ["C", 1.0, 0.5, 0.1898], ["C", 0.1667, 0.8333, 0.1898], ["C", 0.0, 0.0, 0.1898], ["C", 0.1667, 0.3333, 0.1898], ["C", 0.3333, 0.6667, 0.1898], ["C", 0.3333, 0.1667, 0.1898], ["C", 0.5, 0.5, 0.1898], ["C", 0.6667, 0.8333, 0.1898], ["C", 0.5, 1.0, 0.1898], ["C", 0.6667, 0.3333, 0.1898], ["C", 0.8333, 0.6667, 0.1898], ["C", 0.8333, 0.1667, 0.1898], ["Si", 1.0, 0.5, 0.2338], ["Si", 0.1667, 0.8333, 0.2338], ["Si", 0.0, 0.0, 0.2338], ["Si", 0.1667, 0.3333, 0.2338], ["Si", 0.3333, 0.6667, 0.2338], ["Si", 0.3333, 0.1667, 0.2338], ["Si", 0.5, 0.5, 0.2338], ["Si", 0.6667, 0.8333, 0.2338], ["Si", 0.5, 1.0, 0.2338], ["Si", 0.6667, 0.3333, 0.2338], ["Si", 0.8333, 0.6667, 0.2338], ["Si", 0.8333, 0.1667, 0.2338], ["C", 0.1667, 0.6667, 0.2484], ["C", 0.3333, 0.0, 0.2484], ["C", 0.1667, 0.1667, 0.2484], ["C", 0.3333, 0.5, 0.2484], ["C", 0.5, 0.8333, 0.2484], ["C", 0.5, 0.3333, 0.2484], ["C", 0.6667, 0.6667, 0.2484], ["C", 0.8333, 0.0, 0.2484], ["C", 0.6667, 0.1667, 0.2484], ["C", 0.8333, 0.5, 0.2484], ["C", 0.0, 0.8333, 0.2484], ["C", 0.0, 0.3333, 0.2484], ["H", 0.1667, 0.6667, 0.2732], ["H", 0.3333, 0.0, 0.2732], ["H", 0.1667, 0.1667, 0.2732], ["H", 0.3333, 0.5, 0.2732], ["H", 0.5, 0.8333, 0.2732], ["H", 0.5, 0.3333, 0.2732], ["H", 0.6667, 0.6667, 0.2732], ["H", 0.8333, 0.0, 0.2732], ["H", 0.6667, 0.1667, 0.2732], ["H", 0.8333, 0.5, 0.2732], ["H", 0.0, 0.8333, 0.2732], ["H", 0.0, 0.3333, 0.2732], ["Hf", 0.3305, 0.5011, 0.9347], ["O", 0.3995, 0.0009, 0.846], ["O", 0.9324, 0.3746, 0.7995], ["Sc", 0.6031, 0.0725, 0.8594], ["Sc", 0.6598, 0.9184, 0.769], ["O", 0.9729, 0.6446, 0.9076], ["Hf", 0.8309, 0.8222, 0.9328], ["O", 0.5276, 0.1772, 0.7298], ["O", 0.6649, 0.3283, 0.9624], ["Hf", 0.2299, 0.2841, 0.8207], ["O", 0.3099, 0.0841, 0.909], ["O", 0.3253, 0.5934, 0.732], ["O", 0.6576, 0.3297, 0.675], ["O", 0.8374, 0.8801, 0.7731], ["O", 0.1703, 0.8309, 0.9622], ["O", 0.2281, 0.4198, 0.7875], ["O", 0.4268, 0.6018, 0.8896], ["Hf", 0.91, 0.6892, 0.8629], ["O", 0.1597, 0.0112, 0.7279], ["Hf", 0.6492, 0.0896, 0.7077], ["O", 0.607, 0.0904, 0.9041], ["O", 0.585, 0.8845, 0.7253], ["O", 0.0132, 0.4504, 0.741], ["O", 0.4278, 0.3864, 0.8444], ["Hf", 0.007, 0.9207, 0.8042], ["O", 0.908, 0.6714, 0.7384], ["O", 0.0047, 0.8936, 0.8949], ["O", 0.0053, 0.5579, 0.8541], ["O", 0.7041, 0.53, 0.8493], ["Hf", 0.9854, 0.2685, 0.7662], ["Sc", 0.0027, 0.8068, 0.7009], ["O", 0.3518, 0.2894, 0.7298], ["O", 0.4924, 0.5186, 0.9622], ["O", 0.3456, 0.3483, 0.9105], ["O", 0.684, 0.2622, 0.8374], ["O", 0.6527, 0.8149, 0.6729], ["O", 0.2111, 0.9653, 0.786], ["Hf", 0.1675, 0.168, 0.7007], ["Hf", 0.4935, 0.16, 0.9334], ["O", 0.784, 0.1282, 0.7517], ["Hf", 0.9179, 0.3516, 0.8457], ["O", 0.4962, 0.0168, 0.9624], ["Hf", 0.5334, 0.4818, 0.8847], ["Hf", 0.5335, 0.3724, 0.7027], ["O", 0.3344, 0.6438, 0.6747], ["O", 0.8245, 0.1275, 0.8583], ["O", 0.7334, 0.6383, 0.9038], ["Sc", 0.9711, 0.5702, 0.7723], ["O", 0.8399, 0.6793, 0.6739], ["Hf", 0.3426, 0.6267, 0.7791], ["Hf", 0.5124, 0.6826, 0.7032], ["O", 0.6856, 0.4609, 0.7814], ["Hf", 0.1422, 0.471, 0.7044], ["O", 0.8107, 0.1589, 0.6766], ["Hf", 0.7427, 0.6611, 0.7645], ["Hf", 0.8276, 0.1567, 0.9171], ["Hf", 0.2927, 0.8566, 0.8102], ["O", 0.1585, 0.8247, 0.6747], ["Hf", 0.3429, 0.125, 0.7543], ["O", 0.343, 0.1747, 0.9634], ["O", 0.1817, 0.3279, 0.9613], ["O", 0.0021, 0.9907, 0.96], ["O", 0.691, 0.8297, 0.9618], ["O", 0.4946, 0.5006, 0.673], ["O", 0.7789, 0.9412, 0.9041], ["O", 0.3106, 0.6579, 0.9617], ["O", 0.0182, 0.4984, 0.6746], ["O", 0.2547, 0.7753, 0.8912], ["Hf", 0.9441, 0.0242, 0.8705], ["O", 0.8248, 0.6546, 0.9617], ["O", 0.5062, 0.0017, 0.6747], ["O", 0.048, 0.1426, 0.7929], ["O", 0.8553, 0.3473, 0.902], ["O", 0.9115, 0.701, 0.7975], ["O", 0.1702, 0.3355, 0.6726], ["O", 0.1299, 0.3812, 0.8487], ["O", 0.027, 0.1748, 0.906], ["Sc", 0.1851, 0.1602, 0.9314], ["O", 0.6097, 0.5732, 0.725], ["O", 0.5571, 0.6916, 0.7766], ["O", 0.3871, 0.2466, 0.7943], ["O", 0.8657, 0.8502, 0.8414], ["O", 0.0147, 0.9992, 0.6748], ["O", 0.9833, 0.513, 0.9606], ["O", 0.599, 0.3542, 0.9068], ["O", 0.3274, 0.6882, 0.8279], ["Hf", 0.2444, 0.5932, 0.8691], ["O", 0.1058, 0.8271, 0.839], ["O", 0.1661, 0.5124, 0.9123], ["Sc", 0.2285, 0.9464, 0.8754], ["Hf", 0.7981, 0.4798, 0.9282], ["O", 0.8306, 0.1668, 0.9617], ["O", 0.1854, 0.6881, 0.7787], ["O", 0.3473, 0.2016, 0.6741], ["Hf", 0.5852, 0.3637, 0.8189], ["Hf", 0.1503, 0.6795, 0.9327], ["O", 0.0863, 0.2683, 0.7264], ["O", 0.4774, 0.9084, 0.7874], ["O", 0.1331, 0.093, 0.8449]]}, "definitions": "The barrier for holes is the channel's valence edge less the insulator's, and that for electrons is the insulator's conduction edge less the channel's. By our own rule, the glass's valence edge passes over one filled level for every 20 anions, which in oxides usually puts it 0.2 to 0.7 eV under the highest, and with nitrogen can put it further. Its conduction edge passes over up to as many empty levels that are spread over fewer than ten atoms.", "run_times": ["r²SCAN and HSE06 on the channel's crystal (8 atoms): 8 s on 16 vCPUs (Intel Xeon).", "melt, quench and vibrations of the glass with PET-MAD, 6 runs (87 atoms): 2,039 to 2,196 s each on 4 vCPUs (AMD EPYC).", "r²SCAN relaxation of the glass in the DFT code, 6 runs (87 atoms): 123 to 295 s each on 16 vCPUs (AMD EPYC, Intel Xeon).", "levels of the glass in the DFT code, once with HSE06 and twice with dielectric-dependent PBE0, 6 runs (87 atoms): 292 to 955 s each on 16 vCPUs (AMD EPYC, Intel Xeon).", "melt and quench of the insulator on the channel with PET-MAD, 10 runs (267 atoms): 699 to 1,889 s each on 16 vCPUs (AMD EPYC, Intel Xeon).", "r²SCAN relaxation of the stack in the DFT code, 10 runs (363 atoms): 223 to 394 s each on 16 vCPUs (AMD EPYC, Intel Xeon)."]}